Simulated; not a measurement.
{"formula": "Ag2In", "space_group": "I4/mmm", "property": "orbital make-up of the electronic states", "method": {"name": "r²SCAN, with Löwdin's projections of the states", "program": "our DFT code", "known_error": "In our tests on 61 crystals, our DFT code and VASP agreed within 0.05 eV on a centre and 1 point on a share nine times in ten, but another choice of orbitals often changes a share by 10 to 60% of itself, and typically moves a centre by 0.1 eV, or by 0.3 for an early metal's d and 0.7 for a metal's p."}, "notes": ["Our DFT code projects the states on free atoms' orbitals, made orthogonal by Löwdin's method, and our own script averages over energy, so counts and shares are approximate.", "A shell's centre is the mean energy of the middle 80% of its filled states, over all its element's atoms, and its marks are the means around their 10% and 90% points. Its count includes its share of the bonds, so a formally empty shell has one too.", "Energies are from the Fermi level, and states are counted down to −12 eV, or −17 for In 5s and In 5p. A shell may have gaps between its marks, so its centre is a mean and needn't be a level. Weight in a distant band can pull a mark far out, and the centre too.", "Densities of states are of both spins, and are converged to about 5%, except beside narrow peaks and in dips. Those at the Fermi level are averaged over about 0.1 eV, so beside a steep edge they take in its tail.", "The rest of the states lies in shells that aren't named, such as most elements' outer s, or in no orbital, as between the atoms. Most metals' empty p shells aren't projected on, so their neighbours' counts and shares take in part of that weight.", "These states are calculated without spin–orbit coupling, which would split In 5p."], "caution": "The crystal's structure or ground state is in some doubt; see the notes after the results.", "values": {"filled_shells": {"Ag 4d": {"electrons_per_atom": 9.8, "centre_eV": -5.19, "lower_mark_eV": -6.2, "upper_mark_eV": -4.1}, "In 5s": {"electrons_per_atom": 1.4, "centre_eV": -5.71, "lower_mark_eV": -8.5, "upper_mark_eV": -1.0}, "In 5p": {"electrons_per_atom": 2.5, "centre_eV": -3.39, "lower_mark_eV": -6.9, "upper_mark_eV": -0.6}}, "states_at_the_fermi_level_per_eV_per_atom": 0.26, "mean_states_per_eV_per_atom_in_ranges_from_the_fermi_level": {"−1.5 to 0 eV": 0.29, "−0.3 to 0 eV": 0.27, "0 to 0.3 eV": 0.26, "0 to 1.5 eV": 0.25}, "shares_at_the_fermi_level_percent": {"In 5p": 47, "In 5s": 18, "Ag 4d": 11, "the rest": 24}, "states_at_the_fermi_level_per_eV_per_atom_of_its_element": {"Ag 4d": 0.043, "In 5s": 0.14, "In 5p": 0.38}}, "structure": {"cell": {"a": 3.527, "c": 9.196}, "sites": [["Ag", "4e", 0, 0, 0.3286], ["In", "2a", 0, 0, 0]], "relaxed_in": "r²SCAN", "starting_structure": "a calculated one from the Alexandria database"}, "ground_state": {"method": "r²SCAN", "program": "our DFT code", "energy_above_hull_meV_per_atom": 29, "magnetic_order": "none"}, "notes_on_the_results": {"notes": ["Within 1.5 eV of the Fermi level the density of states, per eV and atom and averaged over about 0.1 eV, is highest (0.32) at the lower end of that range. Within 1.5 eV of the Fermi level it is lowest (0.23) at +1.25 eV.", "The remaining notes are on the crystal's structure and ground state.", "Another structure of this formula, one built by analogy with a form of Ag₂Al, in space group Cmcm, lies 21 meV per atom below the crystal."]}, "run_times": {"this_property": ["Our DFT code, r²SCAN single point with density of states (3 atoms, 11×11×11 k-mesh, 20×20×20 k-mesh for the density of states): 35 s on 4 vCPUs (Intel Xeon)."]}}